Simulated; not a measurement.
{"formula": "MnFeSi", "space_group": "P3m1", "property": "magnetic moments under pressure", "method": {"name": "r²SCAN, from cells of slightly less and more volume with the shape and atoms relaxed, at 0 K", "program": "dft", "known_error": "In our tests of r²SCAN on three strongly magnetic metals, the net moment's fall with pressure was within 12% of the measured one in two of them, but three times too small in YFe₂, and in 29 crystals whose d ln m/d ln V was 1 or more, another meta-GGA found no magnetic order in half, and typically differed by a factor of two in the rest."}, "notes": ["r²SCAN can give V, Cr or Mn moments that are too large, or that the real metal lacks, and may then make it far too soft. In one test, on ten metals in which a third or more of the atoms were of those elements and had at least 1 μB, three bulk moduli were 24 to 43% below the measured ones, and the rest within 18%.", "The remaining notes are on the crystal's structure and ground state.", "r²SCAN puts the magnetic metals Cr, Fe and Co too low in energy beside many of their compounds, so one that has been made can seem unstable, most of all where that element is among its competing phases.", "r²SCAN can give a metal moments that are too large, or that the real one lacks, and can choose the wrong order."], "caution": "The crystal's structure or ground state is in some doubt; see the notes after the results.", "structure": {"cell": {"a": 3.913, "c": 4.825}, "sites": [["Mn", "1a", 0, 0, 0], ["Mn", "1b", "1/3", "2/3", 0.166], ["Fe", "1a", 0, 0, 0.4995], ["Fe", "1c", "2/3", "1/3", 0.823], ["Si", "1b", "1/3", "2/3", 0.6713], ["Si", "1c", "2/3", "1/3", 0.3283]], "relaxed_in": "r²SCAN", "starting_structure": "a calculated one from the Alexandria database"}, "values": {"log_moment_slope_with_log_volume": 5.82, "hydrostatic_bulk_modulus_GPa": 178}, "ground_state": {"method": "r²SCAN", "program": "dft", "energy_above_hull_meV_per_atom": 133, "magnetic_order": "ferrimagnetic", "kind_of_order_is_decided_in_this_method": false}, "notes_on_the_results": {"notes": ["With 2% less and more volume (steps of 0.02 in ln V), and the shape and atoms relaxed, in the same magnetic order, the pressure changes by +3.94 and −3.18 GPa, which is a bulk modulus of 178 GPa. Each 1% of volume changes a by 0.30% and c by 0.39%.", "The integral of the spin density's size, which is 0.88 μB per atom, changes by −11.16% when squeezed and by +12.11% when stretched, so d ln m/d ln V is 5.82. The net moment doesn't change.", "The remaining notes are on the crystal's structure and ground state.", "The crystal lies 133 meV per atom above another structure of this formula, one built by analogy with a form of MnNiSi, in space group Pnma.", "The magnetic order is undecided, since the lowest states are too close to rank with confidence."]}, "run_times": {"this_property": ["r²SCAN relaxation in a fixed cell, 5 runs (6 atoms, 1,690 k-points, spin-polarised): from 21 s (3 steps) to 30 s (4 steps) on 16 vCPUs (AMD EPYC), summing to 2.2 min."]}}